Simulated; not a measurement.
{"formula": "SrMo0.5Ge0.5O3", "space_group": "P4/mmm", "property": "random alloy", "of": {"alloy": "SrMo1-xGexO3", "x": 0.5}, "method": {"name": "r²SCAN+U (U = 2.7 eV on Mo) on a special quasirandom cell of 80 atoms, at 0 K and without the entropy of mixing; the gap is HSE06's without spin–orbit coupling, from that cell's highest filled level to its lowest empty one", "program": "The DFT code, and icet 4.0 for the arrangement", "known_error": "In our one test on a magnet of a 4d or 5d metal HSE06's gap was about 2 eV wider than the measured one, and in 44 magnetic insulators of 3d metals it missed by 0.7 eV on average."}, "notes": ["Those differ slightly, which adds to the error of any difference between the runs, and can by itself fail a check.", "The gap is that of one small arrangement, whose outermost levels may lie on a few atoms, so it can differ in a larger cell.", "HSE06 can hold up the moments of an open d shell, and open a false gap in a compound that is really a metal, or make a real gap far too wide.", "r²SCAN+U can choose the wrong magnetic order for an end member, or give one to a crystal that really has none.", "The distances are means over each shared site's 6 nearest atoms.", "Our list of phases has no other structure of this formula, so none was compared."], "structure": {"cell": {"a": 3.93, "c": 3.876}, "sites": [["Sr", "1a", 0, 0, 0], [{"Mo": 0.5, "Ge": 0.5}, "1d", 0.5, 0.5, 0.5], ["O", "1c", 0.5, 0.5, 0], ["O", "2e", 0, 0.5, 0.5]], "relaxed_in": "r²SCAN+U", "starting_structure": "one between the relaxed SrMoO3 and SrGeO3, both begun in the structure of SrMoO3, which is a calculated one from the Materials Project"}, "values": {"band_gap_eV": 1.27, "mixing_energy_meV_per_atom": -5.5, "interaction_parameter_eV_per_shared_site": -0.111, "formation_energy_eV_per_atom": -2.572, "net_spin_moment_μB_per_atom": 0.0, "mean_sizes_of_spin_moments_in_atomic_spheres_μB": {"Mo": 1.02}, "density_g_per_cm3": 6.1, "volume_Å3_per_atom": 11.97, "volume_above_vegards_law_percent": 0.4, "mean_nearest_neighbour_distances_Å": {"Mo–O": 2.02, "Ge–O": 1.91}}, "ground_state": {"method": "r²SCAN+U", "program": "dft", "energy_above_hull_meV_per_atom": 52}, "notes_on_the_results": {"notes": ["By a learned potential, SrMoO3 would distort in this structure and gain 33 meV per atom. Its energy and volume leave that out, while the alloy's cell was free to distort, so the mixing energy may be too low, and the departure from Vegard's law may be the distortion's.", "Among measured and predicted phases the hull is of SrGeO3 (P-1) and SrMoO3 (P-1), and lies 58 meV per atom below the end members in this structure, from which the mixing energy is taken.", "The cell's spins were started in the antiferromagnetic order that was found for SrMoO3, with its ions' orbitals filled as in the end members. No other start was tried, so a lower state may exist, and a real alloy's spins may be disordered. The mixing energy is taken from each end member's own lowest state, which for SrGeO3 has no moments.", "The structure is the supercell's average, in SrMoO3's symmetry, and the atoms lie up to 0.32 Å from its sites. A learned potential took the relaxation's first steps, and DFT finished it.", "The formation energy is relative to fcc Sr (ferromagnetic in r²SCAN, unlike the real metal; the moments lower it by about 8 meV per atom), diamond Ge, Mo's fitted energy and O₂'s fitted energy."]}, "run_times": {"this_property": ["r²SCAN+U single point, 45 runs: from 3 s (5 atoms, 500 k-points, light settings) to 20 s (10 atoms, 648 k-points, spin-polarised) on 4 vCPUs (AMD EPYC), summing to 5.7 min.", "r²SCAN+U single point, 4 runs (20 atoms, 128 k-points, spin-polarised, light settings): 6 to 16 s each on 16 vCPUs, summing to 36 s.", "r²SCAN+U single point (80 atoms, 5×5×5 k-mesh, spin-polarised): 10 min on 32 vCPUs (AMD EPYC).", "r²SCAN+U search for the lowest filling of the orbitals, 4 runs (spin-polarised, light settings): from 4 s to 1.9 min (both of those: 10 atoms, 36 k-points) on 4 vCPUs (AMD EPYC), summing to 2.8 min.", "r²SCAN+U relaxation, 2 runs (5 atoms, spin-polarised, 5 steps): 11 s (686 k-points) and 13 s (588 k-points) on 4 vCPUs (AMD EPYC).", "r²SCAN+U relaxation, 11 runs (spin-polarised): from 8 s (10 atoms, 648 k-points, 4 steps) to 15 min (80 atoms, 48 k-points, 7 steps) on 16 vCPUs (AMD EPYC), summing to 18 min.", "r²SCAN+U single point, 9 runs (spin-polarised, light settings): from 3 s (5 atoms, 7×7×7 k-mesh) to 14 s (20 atoms, 108 k-points) on 4 vCPUs (AMD EPYC), summing to 62 s.", "r²SCAN+U single point (20 atoms, 128 k-points, spin-polarised, light settings): 13 s on 16 vCPUs (AMD EPYC).", "r²SCAN+U relaxation (10 atoms, 300 k-points, spin-polarised, 6 steps): 36 s on 16 vCPUs (AMD EPYC).", "r²SCAN+U single point with band energies (10 atoms, 648 k-points, bands at 165 k-points, spin-polarised): 9 s on 16 vCPUs (AMD EPYC).", "r²SCAN+U single point with band energies, 2 runs (80 atoms, 5×5×5 k-mesh, spin-polarised): 12 min (bands at 23 k-points) and 12 min (bands at 39 k-points) on 32 vCPUs (AMD EPYC).", "The learned potential PET-MAD, first guess at the structure, which DFT may not use (10 atoms): 14 s on 4 vCPUs (AMD EPYC).", "r²SCAN single point, 3 runs: from 7 s (5 atoms, 686 k-points) to 9 s (10 atoms, 350 k-points) on 4 vCPUs (AMD EPYC), summing to 25 s.", "r²SCAN relaxation (10 atoms, 160 k-points, 4 steps): 11 s on 4 vCPUs (AMD EPYC).", "r²SCAN single point with band energies, 2 runs (5 atoms, 686 k-points): 5 s (bands at 85 k-points) and 7 s (bands at 4 k-points) on 4 vCPUs (AMD EPYC).", "The learned potential PET-OMat, relaxations of the shaken end members, with the choice of their supercell (80 atoms): 1.9 min on 4 vCPUs (AMD EPYC).", "icet and the learned potential PET-OMat, search for a special quasirandom structure, and its relaxation to start DFT from (80 atoms): 88 s on 4 vCPUs (AMD EPYC).", "HSE06 single point with band energies (80 atoms, 8 k-points, bands at 1 k-point, spin-polarised): 6.0 min on 32 vCPUs (AMD EPYC).", "PBEsol+U single point, 2 runs (80 atoms, 4 k-points, spin-polarised): 27 to 32 s each on 16 vCPUs (AMD EPYC).", "PBEsol+U search for the lowest filling of the orbitals (80 atoms, 4 k-points, spin-polarised, light settings): 8.6 min on 16 vCPUs (AMD EPYC).", "HSE06 single point with band energies (80 atoms, 8 k-points, bands at 1 k-point, spin-polarised): 54 min on 32 vCPUs (AMD EPYC).", "Together these used 59 vCPU-hours.", "Its runs, timed or not, include those on its pure end members."]}}